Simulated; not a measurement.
{"formula": "SrZr(PO4)2", "space_group": "C2/m", "property": "effective masses", "method": {"name": "r²SCAN without spin–orbit coupling or phonons, as the bare bands' conductivity masses, averaged over each edge's carriers at 300 K", "program": "The DFT code and BoltzTraP2 26.3.1", "known_error": "We have no test on bands as narrow as its holes', whose masses depend strongly on the functional, and whose real carriers often hop as small polarons, while in our tests the electrons' masses of 12 semiconductors were 8% off HSE06's."}, "notes": ["A carrier's mass is the harmonic mean over directions.", "The distance to the next band is the least at one k-point, among the states within 0.1 eV of the edge.", "Values are capped at 50 mₑ. A heavier mass is only rough, and the interpolation's noise can make it far too light.", "Coordinates of k are in the reciprocal axes of the conventional cell.", "The remaining notes are on the crystal's structure and ground state.", "The gap in r²SCAN is typically 20 to 30% too narrow, by our tests."], "structure": {"cell": {"a": 8.324, "b": 5.339, "c": 7.554, "beta": 92.3}, "sites": [["Sr", "2a", 0, 0, 0], ["Zr", "2c", 0, 0, 0.5], ["P", "4i", 0.3639, 0, 0.7294], ["O", "4i", 0.2366, 0, 0.5765], ["O", "4i", 0.2974, 0, 0.9116], ["O", "8j", 0.0303, 0.2633, 0.2958]], "relaxed_in": "r²SCAN", "starting_structure": "a calculated one from the Open Quantum Materials Database"}, "values": {"electron_mass_mₑ": 2.4, "electron_masses_by_direction_mₑ": {"along b": 1.0, "at 13° from c": 5.7, "at 13° from the normal to the bc plane": 8.9}, "electron_density_of_states_mass_mₑ": 3.2, "effective_density_of_conduction_states_at_300_K_per_cm3": 1.4e+20, "conduction_bottom_at": "zone-boundary point k = (1, 0, 0)", "distance_to_the_next_conduction_band_eV": 0.3, "hole_mass_mₑ": 4.2, "hole_masses_by_direction_mₑ": {"along b": 2.0, "at 20° from [10−1]": 4.8, "at 14° from [101]": "over 50"}, "hole_density_of_states_mass_mₑ": 9.1, "effective_density_of_valence_states_at_300_K_per_cm3": 6.9e+20, "valence_top_at": "zone-boundary point k = (1, 0, 0)", "distance_to_the_next_valence_band_eV": 0.15}, "ground_state": {"method": "r²SCAN", "program": "dft", "energy_above_hull_meV_per_atom": 10, "magnetic_order": "none"}, "notes_on_the_results": {"notes": ["Holes, whose edge lies at the zone-boundary point k = (1, 0, 0): 2.00 mₑ along b, 4.82 at 20° from [10−1] and 81 at 14° from [101], with a harmonic mean of 4.16. Their density-of-states mass, with all bands and valleys, is 9.08 mₑ. At the edge's own wavevector, the next band lies 0.23 eV lower. Among the states within 0.1 eV of the edge, that vertical distance falls to about 0.15 eV.", "The remaining notes are on the crystal's structure and ground state.", "Another structure of this formula, one from the Materials Project in space group P-1, lies 6 meV per atom below the crystal."]}, "run_times": {"this_property": ["r²SCAN single point with band energies, 2 runs (12 atoms, 48 k-points): 8 s (bands at 1 k-point) and 17 s (bands at 101 k-points) on 4 vCPUs (AMD EPYC).", "r²SCAN single point with band energies, 4 runs (12 atoms, 48 k-points): from 9 s (bands at 258 k-points) to 15 s (bands at 280 k-points) on 16 vCPUs (AMD EPYC), summing to 48 s.", "BoltzTraP2, band interpolation and Boltzmann transport (12 atoms, 6 bands, 611 irreducible k-points): 11 s on 4 vCPUs (AMD EPYC).", "Together these used 15 vCPU-minutes."]}}